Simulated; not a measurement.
{"formula": "BaLa3Cr3TiO12", "space_group": "Pmmm", "property": "surface energy and band edges", "of": {"face": "(0 1 0)", "terminations": ["3 O (out of 4 O), with La2CrTiO2 at 1.34 Å beneath it as cut", "O (out of 4 O), with BaLaCr2O2 at 1.39 Å, 4 O at 2.82 Å and La2CrTiO2 at 4.17 Å beneath it as cut"]}, "method": {"name": "r²SCAN+U (U = 1 eV on Cr and 1.4 eV on Ti) on a slab", "program": "dft"}, "notes": ["The cut shares one plane's atoms unevenly between the two sides, and a face that ends in a whole plane can have very different values.", "The slab's two sides differ, so its energy and stress are their means, and any pair of numbers is in the order of the terminations.", "With a U, the d or f electrons at a face may have several states, and no other was sought.", "The slab is bare and stoichiometric. A learned potential (PET-OMat) chose its cut.", "The remaining notes are on the crystal's structure and ground state.", "In our tests on oxides, the gap in r²SCAN with a U missed measured ones by 0.5 eV on average, and was about as often too wide as too narrow.", "r²SCAN+U can choose the wrong magnetic order, or give one to a crystal that really has none."], "caution": "Some of these results are doubtful; see the notes after them.", "structure": {"cell": {"a": 3.905, "b": 5.549, "c": 11.009}, "sites": [["Ba", "1a", 0, 0, 0], ["La", "1c", 0, 0, 0.5], ["La", "2r", 0, 0.5, 0.2565], ["Cr", "1h", 0.5, 0.5, 0.5], ["Cr", "2s", 0.5, 0, 0.2521], ["Ti", "1f", 0.5, 0.5, 0], ["O", "1e", 0, 0.5, 0], ["O", "1g", 0, 0.5, 0.5], ["O", "2q", 0, 0, 0.2608], ["O", "4v", 0.5, 0.2508, 0.376], ["O", "4v", 0.5, 0.2628, 0.1303]], "relaxed_in": "r²SCAN+U (U = 1 eV on Cr and 1.4 eV on Ti)", "starting_structure": "a calculated one from the Materials Project", "slab": {"atoms": 120, "thickness_A": 16.6, "surface_cell": {"a": 7.81, "b": 11.68, "gamma": 70.5}}}, "values": {"mean_surface_energy_J_per_m2": null, "ionisation_energy_eV": null, "electron_affinity_eV": null}, "ground_state": {"method": "r²SCAN+U", "program": "dft", "energy_above_hull_meV_per_atom": 26, "magnetic_order": "antiferromagnetic"}, "notes_on_the_results": {"notes": ["As cut, the slab has an electric field inside, from a polar cut or from charge that passes between its sides, and it wasn't relaxed. Another termination of this face needn't have one. Such a field tilts a slab's levels, and makes its energy depend on its thickness. So its figures are unreliable, and none is given as a value.", "The cut breaks 16.3 La–O (2.73 to 2.77 Å), 11.6 Ba–O (2.77 to 2.83 Å) and 9.3 Cr–O (1.94 to 1.98 Å) bonds per nm², for the two new faces together."], "on_the_method": {"known_error": "None applies, since it gives no value."}}, "run_times": {"this_property": ["The learned potential PET-OMat, first guess at the structure, which DFT may not use (40 atoms): 10 s on 4 vCPUs (AMD EPYC).", "The learned potential PET-OMat, screening and relaxations of candidate slabs, 5 runs: from 7 s (at most 96 atoms) to 15 min (at most 200 atoms, 10 faces) on 16 vCPUs (AMD EPYC), summing to 24 min.", "r²SCAN+U single point, 5 runs (spin-polarised): from 17 s (40 atoms, 45 k-points) to 23 min (240 atoms, 4 k-points, cell with vacuum) on 16 vCPUs, summing to 33 min.", "r²SCAN+U single point (120 atoms, 49 k-points, spin-polarised, cell with vacuum): 16 min on 32 vCPUs (Intel Xeon).", "r²SCAN+U single point, out of memory (240 atoms, 20 k-points, spin-polarised, cell with vacuum): 28 s on 32 vCPUs (Intel Xeon).", "r²SCAN+U single point with band energies (40 atoms, 18 k-points, bands at 1 k-point, spin-polarised): 39 s on 16 vCPUs (Intel Xeon).", "HSE06 single point with band energies (40 atoms, 18 k-points, bands at 3 k-points, spin-polarised): 1.8 min on 32 vCPUs (Intel Xeon).", "Together these used 25 vCPU-hours.", "These runs were for 2 cuts of its faces together."]}}